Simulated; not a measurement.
{"formula": "Sr2PtRuO6", "space_group": "C2/m", "property": "relaxed structure and formation energy", "method": {"name": "r²SCAN", "program": "our DFT code", "known_error": "On oxides and halides in our tests, it missed measured formation enthalpies by 0.07 eV per atom and volumes by 1% on average. Its competing phases and elements may have used any of our builds. Put on one zero, their energies agreed within 0.13 meV per atom in nine of ten, but about one magnetic run in fifty ended in another state."}, "notes": ["A learned potential took the relaxation's first steps, and DFT finished it. No distortion of lower symmetry was looked for, except any that an order of spins or orbitals brings, so the crystal may be unstable against one.", "The values with spin–orbit coupling rest on a further run, with no atom moved and the spins started along c. All the others leave it out. In our tests on six compounds, our DFT code and VASP differed by 0.01 eV per atom on average in the coupling's effect on the formation energy.", "The hull is built from a list of measured and predicted phases of these elements, in the same method. Most of those were relaxed by a learned potential and then loosely by DFT, which in a few left the potential's cell as it was.", "In our tests the cohesive energies of 22 transition metals missed by 0.4 eV per atom on average, and a compound carries its elements' errors in proportion.", "The states at the Fermi level are averaged over about 0.1 eV.", "A label such as O1 counts that element's sites, in the structure's order.", "The formation energy is relative to fcc Sr (ferromagnetic in r²SCAN, unlike the real metal; the moments lower that metal by about 8 meV per Sr atom), fcc Pt, hcp Ru and O₂ molecules.", "Our list of phases has no other structure of this formula, so none was compared.", "Without a U, r²SCAN can turn an insulating oxide or halide with moments into a metal.", "The magnetic orders were compared without spin–orbit coupling, which is strong on Ru, and can change which is lowest.", "r²SCAN can give a metal moments that are too large, or that the real one lacks, and can choose the wrong order."], "structure": {"cell": {"a": 9.693, "b": 5.537, "c": 5.686, "beta": 125.62}, "sites": [["Sr", "4i", 0.2511, 0, 0.7448], ["Pt", "2a", 0, 0, 0], ["Ru", "2d", 0, 0.5, 0.5], ["O", "4i", 0.2536, 0, 0.1728], ["O", "8j", 0.0467, 0.2505, 0.3035]], "relaxed_in": "r²SCAN", "before_relaxation": {"source": "a calculated one from the Alexandria database", "space_group": "C2/m", "cell": {"a": 9.789, "b": 5.589, "c": 5.77, "beta": 125.35}, "sites": [["Sr", "4i", 0.2501, 0, 0.7424], ["Pt", "2a", 0, 0, 0], ["Ru", "2d", 0, 0.5, 0.5], ["O", "4i", 0.2548, 0, 0.1674], ["O", "8j", 0.0518, 0.2504, 0.3099]]}}, "values": {"formation_energy_eV_per_atom": -1.844, "energy_above_hull_meV_per_atom": 76, "cohesive_energy_eV_per_atom": 5.1, "band_gap_eV": 0.0, "states_at_fermi_level_per_eV_per_atom": 0.16, "unenhanced_sommerfeld_coefficient_mJ_per_K2_per_mol_of_atoms": 0.39, "density_g_per_cm3": 7.6, "volume_Å3_per_atom": 12.4, "magnetic_order": "antiferromagnetic", "kind_of_order_is_decided_in_this_method": true, "net_moment_μB_per_formula_unit": 0.0, "formation_energy_with_spin_orbit_eV_per_atom": -1.854, "band_gap_with_spin_orbit_eV": 0.0, "states_at_fermi_level_with_spin_orbit_per_eV_per_atom": 0.17, "dimensions_of_bonding": 3, "is_polar": false, "nearest_neighbours_Å": {"Ru–O": 1.99, "Pt–O": 2.05, "Sr–O": 2.42}, "neighbours": {"Sr": "11 O at 2.42 to 3.10 Å [1 more O at 3.27 Å]", "Pt": "6 O at 2.05 Å [PtO₆ octahedron, angles 85 to 95°]", "Ru": "6 O (4 at 1.99 and 2 at 2.00 Å) [RuO₆ octahedron]", "O1": "1 Ru at 2.00 Å, 1 Pt at 2.05 Å (Ru–O–Pt 154°) and 3 Sr (1 at 2.42 and 2 at 2.81 Å)", "O2": "1 Ru at 1.99 Å, 1 Pt at 2.05 Å (Ru–O–Pt 159°) and 4 Sr (2 at 2.52 to 2.54 and 2 at 3.07 to 3.10 Å)"}, "shortest_distances_of_other_pairs_Å": {"Sr–Pt": 3.39, "Sr–Ru": 3.4, "Sr–Sr": 3.92, "Pt–Ru": 3.94}, "lowest_mixture_of_other_formulas": [{"formula": "Sr5Ru4O15", "space_group": "P-3c1", "share_of_atoms": 0.4, "formation_energy_eV_per_atom": -2.084, "structure_is_by_analogy": true}, {"formula": "SrPt2O4", "space_group": "P-1", "share_of_atoms": 0.35, "formation_energy_eV_per_atom": -1.447, "structure_is_by_analogy": true}, {"formula": "Sr4Ru2O9", "space_group": "P321", "share_of_atoms": 0.25, "formation_energy_eV_per_atom": -2.319, "structure_is_from": "the Materials Project"}], "energy_above_that_mixture_meV_per_atom": 76}, "notes_on_the_results": {"notes": ["Through its 11 O, Sr shares faces with 4 Sr, 3 Pt and 3 Ru, edges with 2 Sr, 1 Pt and 1 Ru, and corners with 10 Sr. Through its 6 O, Pt shares faces with 6 Sr, edges with 2 Sr, and corners with 6 Ru. Through its 6 O, Ru shares faces with 6 Sr, edges with 2 Sr, and corners with 6 Pt.", "It has no gap, as the valence and conduction bands overlap, by at least 0.55 eV.", "With spin–orbit coupling it has no gap, as the valence and conduction bands overlap by at least 0.48 eV. Without it there is none, as they overlap by at least 0.55 eV. The two overlaps come from different k-points, so a change in them needn't all be the coupling's."]}, "run_times": {"relaxation_and_ground_state": ["The learned potential PET-MAD, first guess at the structure, which DFT may not use (10 atoms): 16 s on 4 vCPUs (AMD EPYC).", "Our DFT code, r²SCAN single point, 4 runs (10 atoms): from 7 s (6×6×6 k-mesh, light settings) to 18 s (6×6×6 k-mesh, spin-polarised, light settings) on 4 vCPUs (AMD EPYC), summing to 46 s.", "Our DFT code, r²SCAN single point, 13 runs (spin-polarised): from 8 s (20 atoms, 108 k-points, light settings) to 36 s (20 atoms, 400 k-points) on 16 vCPUs (AMD EPYC), summing to 3.8 min.", "Our DFT code, r²SCAN relaxation, 3 runs (spin-polarised): from 13 s (10 atoms, 300 k-points, 5 steps) to 46 s (20 atoms, 192 k-points, 5 steps) on 16 vCPUs (AMD EPYC), summing to 98 s.", "Our DFT code, r²SCAN single point with band energies, 3 runs (20 atoms, 400 k-points, spin-polarised): from 36 s (bands at 11 k-points) to 53 s (bands at 242 k-points) on 16 vCPUs (AMD EPYC), summing to 2.1 min.", "Our DFT code, r²SCAN single point with density of states (20 atoms, 81 k-points, 648-point k-mesh for the density of states, spin-polarised): 30 s on 16 vCPUs (AMD EPYC).", "Our DFT code, r²SCAN+SOC single point with density of states (20 atoms, 81 k-points, 648-point k-mesh for the density of states): 2.1 min on 16 vCPUs (AMD EPYC).", "Our DFT code, r²SCAN+SOC single point with band energies (20 atoms, 81 k-points, bands at 13 k-points): 40 s on 16 vCPUs (AMD EPYC).", "Together these used 2.9 vCPU-hours."]}}